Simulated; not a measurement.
{"material": "amorphous Ba₀.₆La₀.₄O₁.₂ on InGaAs₂", "family": "amorphous insulators on silicon, germanium and other cubic channels", "design": {"channel": "InGaAs2", "host": "Ba", "guest": "La", "share": 0.4, "nitrogen": 0}, "what": "one periodic stack of amorphous Ba₀.₆La₀.₄O₁.₂ and InGaAs₂(001), with two interfaces", "formula": "Ba33Ga24In24La22As40O78", "method": "A stack is periodic, with two abrupt interfaces on InGaAs₂(001), and has no native oxide, interlayer, hydrogen or fixed charge. Both of the channel's faces end in Ga and In. The insulator has just enough extra anions to take the electrons of the faces' cut bonds. The channel is an unstrained, ordered cell of eight atoms, and not a random alloy. The insulator was melted and quenched between the faces by the learned potential PET-MAD, with every mass set to 25 u, under restraints that keep the channel whole, its back bonds free of anions, the anions apart and the film unpolarised. Then r²SCAN relaxed it for up to about eight steps at one k-point, with the channel's inner planes held, and lined up the two sides by the potentials at their atoms. The insulator's edges are medians over 6 cells of the glass alone, which PET-MAD quenched and r²SCAN relaxed. They are from PBE0 with 1/ε∞ of exact exchange, in one snapshot of PET-MAD's zero-point and 300 K vibrations. The channel's edges are HSE06's at r²SCAN's lattice, with the valence edge raised as spin–orbit coupling raises r²SCAN's. The code is our DFT code, but for the channel's lattice and spin–orbit shift and the glass's ε∞, which are VASP's.", "check_against_measurements": {"summary": "This method failed its check, against internal photoemission from one group on 12 channels and photoemission from seven groups on silicon. Between channels, a change in the insulator's conduction edge over the channel's valence edge was 0.68 eV off (root mean square), where 0.5 was allowed and predicting no change gives 0.70. A change of insulator was 0.69 eV off for electrons, against 0.64, and 0.87 for holes, against 0.92. Without silica, both were about twice as far off as predicting no change. Against internal photoemission, the conduction edges of insulators other than silica lay 0.5 eV too low on silicon, on average, and 0.5 eV too high on germanium. Barriers for holes were 0.7 eV too high on average, and Al₂O₃'s and HfO₂'s on silicon 0.9 to 2.3 eV too high. Nine of the alloy channels weren't compared, SiGe among them. The channel's gap, which the barrier for electrons subtracts, is unchecked, as are the density, the permittivity and the bonds.", "properties": {}}, "caveats": ["The potential feels no long-range field, and it sets where the ions near the interface end up, and so the interface's dipole. Melting eight pairs again in r²SCAN moved their mean barriers by up to 0.7 eV, and the standard errors leave that out.", "A stack has a gap if r²SCAN gives it over 0.3 eV at its one k-point. The others are averaged in, and the mean is unsound if they are the majority.", "By our own rule, a cell is partly crystallised if its cations' strongest Bragg peak is over half a perfect crystal's. Glassy ones have 0.15 to 0.4 of it, and some lie between.", "The hybrid's gaps of these glasses can miss those of real films by about 2 eV either way. Silica's is 9.9 eV against a measured 8.9 (Afanas'ev and Stesmans, 2000)."], "this_stack": {"electron_barrier_ev": 2.485, "hole_barrier_ev": 1.107, "r2scan_gap_at_one_k_point_ev": 1.167}, "mean_of_all_stacks": {"electron_barrier_ev": 1.946, "hole_barrier_ev": 1.646, "percent_with_a_gap": 100.0}, "partly_crystallised": false, "strongest_bragg_peak_of_the_cations": 0.261, "mean_atom_of_the_channel_faces": {"bonds_to_insulator_anions": 1.875, "bonds_to_insulator_cations": 0.0, "bonds_along_the_face": 0.0, "share_with_under_four_bonds": 0.125}, "largest_force_left_ev_angstrom": 0.495, "quench_ps": 13.8, "structure_from_learned_potential": {"lattice_angstrom": [[11.782, 0.0, 0.0], [0.0, 11.782, 0.0], [0.0, 0.0, 38.943]], "sites_fractional": [["Ga", 0.9927, 0.9808, 0.3749], ["In", 0.2899, 0.2831, 0.3752], ["Ga", 0.0178, 0.517, 0.3781], ["In", 0.2338, 0.7415, 0.3851], ["Ga", 0.5118, 0.019, 0.3793], ["In", 0.743, 0.2214, 0.3706], ["Ga", 0.4533, 0.4438, 0.3788], ["In", 0.767, 0.7624, 0.3804], ["As", 0.1138, 0.3698, 0.3418], ["As", 0.3886, 0.1254, 0.3387], ["As", 0.123, 0.8683, 0.3401], ["As", 0.3833, 0.623, 0.3465], ["As", 0.6126, 0.3714, 0.3409], ["As", 0.8913, 0.1136, 0.3357], ["As", 0.609, 0.8675, 0.3443], ["As", 0.8874, 0.6275, 0.3405], ["Ga", 0.0017, 0.2507, 0.302], ["In", 0.2508, 0.0003, 0.3025], ["Ga", 0.0003, 0.7493, 0.3022], ["In", 0.2496, 0.5025, 0.3048], ["Ga", 0.5009, 0.25, 0.3013], ["In", 0.7413, 0.9908, 0.3029], ["Ga", 0.4961, 0.7443, 0.3052], ["In", 0.7502, 0.5002, 0.3034], ["As", 0.1151, 0.125, 0.2647], ["As", 0.385, 0.375, 0.2647], ["As", 0.1151, 0.625, 0.2647], ["As", 0.385, 0.875, 0.2647], ["As", 0.6151, 0.125, 0.2647], ["As", 0.885, 0.375, 0.2647], ["As", 0.6151, 0.625, 0.2647], ["As", 0.885, 0.875, 0.2647], ["Ga", 0.0, 0.0, 0.2269], ["In", 0.25, 0.25, 0.2269], ["Ga", 0.0, 0.5, 0.2269], ["In", 0.25, 0.75, 0.2269], ["Ga", 0.5, 0.0, 0.2269], ["In", 0.75, 0.25, 0.2269], ["Ga", 0.5, 0.5, 0.2269], ["In", 0.75, 0.75, 0.2269], ["As", 0.1151, 0.375, 0.1891], ["As", 0.385, 0.125, 0.1891], ["As", 0.1151, 0.875, 0.1891], ["As", 0.385, 0.625, 0.1891], ["As", 0.6151, 0.375, 0.1891], ["As", 0.885, 0.125, 0.1891], ["As", 0.6151, 0.875, 0.1891], ["As", 0.885, 0.625, 0.1891], ["Ga", 0.0, 0.25, 0.1513], ["In", 0.25, 0.0, 0.1513], ["Ga", 0.0, 0.75, 0.1513], ["In", 0.25, 0.5, 0.1513], ["Ga", 0.5, 0.25, 0.1513], ["In", 0.75, 0.0, 0.1513], ["Ga", 0.5, 0.75, 0.1513], ["In", 0.75, 0.5, 0.1513], ["As", 0.1151, 0.125, 0.1135], ["As", 0.385, 0.375, 0.1135], ["As", 0.1151, 0.625, 0.1135], ["As", 0.385, 0.875, 0.1135], ["As", 0.6151, 0.125, 0.1135], ["As", 0.885, 0.375, 0.1135], ["As", 0.6151, 0.625, 0.1135], ["As", 0.885, 0.875, 0.1135], ["Ga", 0.9976, 0.0038, 0.0763], ["In", 0.2458, 0.252, 0.074], ["Ga", 0.0064, 0.4987, 0.0737], ["In", 0.246, 0.7508, 0.0765], ["Ga", 0.4995, 0.001, 0.0754], ["In", 0.7498, 0.2503, 0.0768], ["Ga", 0.4993, 0.5027, 0.0775], ["In", 0.7527, 0.749, 0.0742], ["As", 0.1186, 0.3744, 0.0295], ["As", 0.3864, 0.127, 0.0374], ["As", 0.1076, 0.8754, 0.0391], ["As", 0.3774, 0.6179, 0.0396], ["As", 0.6197, 0.3832, 0.0405], ["As", 0.8859, 0.1345, 0.0366], ["As", 0.6137, 0.8761, 0.0358], ["As", 0.8966, 0.6277, 0.0354], ["Ga", 0.9704, 0.2709, 0.9937], ["In", 0.2518, 0.9877, 0.0041], ["Ga", 0.9902, 0.7691, 0.9964], ["In", 0.2978, 0.4664, 0.9958], ["Ga", 0.5099, 0.2587, 0.0034], ["In", 0.759, 0.0002, 0.0005], ["Ga", 0.4699, 0.7599, 0.0036], ["In", 0.7662, 0.49, 0.0027], ["La", 0.7464, 0.9619, 0.8858], ["O", 0.9161, 0.5833, 0.5041], ["O", 0.1943, 0.3703, 0.5517], ["O", 0.8954, 0.877, 0.3947], ["Ba", 0.6859, 0.9002, 0.5155], ["O", 0.9128, 0.8701, 0.495], ["Ba", 0.4647, 0.7642, 0.7568], ["O", 0.5605, 0.3603, 0.6983], ["O", 0.3436, 0.4045, 0.6337], ["La", 0.2338, 0.0287, 0.4312], ["Ba", 0.2575, 0.2426, 0.6017], ["La", 0.3662, 0.9449, 0.6649], ["La", 0.1877, 0.5574, 0.7646], ["O", 0.7569, 0.6868, 0.4269], ["La", 0.4474, 0.9097, 0.8542], ["O", 0.7577, 0.7389, 0.5697], ["O", 0.5848, 0.9126, 0.634], ["O", 0.782, 0.4278, 0.739], ["La", 0.5345, 0.7413, 0.5919], ["Ba", 0.2671, 0.5719, 0.5728], ["La", 0.331, 0.635, 0.845], ["O", 0.8084, 0.6931, 0.8948], ["O", 0.2409, 0.2474, 0.4259], ["O", 0.2738, 0.7156, 0.7894], ["O", 0.272, 0.7922, 0.8752], ["Ba", 0.8579, 0.5978, 0.7699], ["La", 0.7516, 0.2221, 0.9385], ["O", 0.3543, 0.7212, 0.6149], ["Ba", 0.8141, 0.9187, 0.6057], ["O", 0.1831, 0.7451, 0.5357], ["Ba", 0.5513, 0.2092, 0.4439], ["O", 0.0523, 0.7001, 0.7454], ["Ba", 0.354, 0.3206, 0.6932], ["O", 0.8749, 0.8683, 0.986], ["O", 0.6736, 0.8853, 0.8363], ["Ba", 0.689, 0.3254, 0.845], ["O", 0.4262, 0.0242, 0.4181], ["O", 0.9982, 0.9081, 0.5744], ["O", 0.3418, 0.0388, 0.6108], ["O", 0.9902, 0.1951, 0.9525], ["O", 0.9147, 0.1714, 0.4786], ["Ba", 0.2582, 0.22, 0.8172], ["La", 0.7592, 0.2158, 0.5162], ["O", 0.7492, 0.4397, 0.5735], ["O", 0.664, 0.085, 0.4817], ["La", 0.5172, 0.5036, 0.9357], ["O", 0.2309, 0.0445, 0.4898], ["Ba", 0.3286, 0.847, 0.5033], ["O", 0.6405, 0.0953, 0.3929], ["Ba", 0.9613, 0.1581, 0.8507], ["Ba", 0.8246, 0.2683, 0.6065], ["Ba", 0.6979, 0.7712, 0.9503], ["O", 0.4818, 0.742, 0.8246], ["O", 0.1316, 0.2927, 0.866], ["Ba", 0.9591, 0.7066, 0.4489], ["O", 0.4382, 0.0556, 0.8207], ["O", 0.11, 0.3731, 0.4792], ["La", 0.0483, 0.4648, 0.8419], ["O", 0.4057, 0.1132, 0.6919], ["Ba", 0.1468, 0.3569, 0.9251], ["O", 0.5577, 0.9216, 0.905], ["O", 0.4506, 0.7965, 0.6948], ["Ba", 0.6507, 0.0305, 0.7859], ["O", 0.7442, 0.1499, 0.884], ["Ba", 0.0398, 0.7466, 0.6809], ["Ba", 0.0202, 0.044, 0.5211], ["La", 0.7059, 0.4847, 0.6865], ["O", 0.9518, 0.4587, 0.4161], ["O", 0.7837, 0.19, 0.8013], ["Ba", 0.1055, 0.8383, 0.7931], ["O", 0.4934, 0.8857, 0.5493], ["La", 0.6555, 0.8029, 0.6839], ["O", 0.7202, 0.0585, 0.5577], ["Ba", 0.6857, 0.549, 0.5228], ["Ba", 0.9184, 0.2701, 0.7597], ["La", 0.8255, 0.5904, 0.6097], ["La", 0.6475, 0.6767, 0.8505], ["Ba", 0.4494, 0.0401, 0.9469], ["O", 0.6338, 0.6397, 0.7262], ["O", 0.2436, 0.4783, 0.819], ["O", 0.6234, 0.1996, 0.6207], ["O", 0.8379, 0.4363, 0.6475], ["La", 0.0017, 0.2719, 0.4368], ["O", 0.2948, 0.5185, 0.9451], ["O", 0.6636, 0.9495, 0.7232], ["O", 0.6663, 0.3815, 0.9124], ["O", 0.3428, 0.5108, 0.7324], ["La", 0.0079, 0.9913, 0.9476], ["O", 0.6728, 0.3619, 0.4883], ["Ba", 0.2451, 0.4727, 0.4406], ["O", 0.7989, 0.2587, 0.4187], ["O", 0.0009, 0.5794, 0.5791], ["La", 0.5253, 0.0665, 0.585], ["O", 0.2079, 0.0187, 0.9538], ["O", 0.4268, 0.2251, 0.5612], ["O", 0.4916, 0.5839, 0.5587], ["O", 0.933, 0.2549, 0.5495], ["O", 0.9578, 0.9435, 0.8922], ["O", 0.0427, 0.068, 0.411], ["O", 0.5007, 0.6867, 0.9631], ["O", 0.0152, 0.4475, 0.7826], ["La", 0.0087, 0.7399, 0.8879], ["La", 0.0124, 0.4235, 0.5323], ["Ba", 0.7255, 0.4684, 0.4311], ["O", 0.3774, 0.8732, 0.9862], ["Ba", 0.2032, 0.8773, 0.5963], ["O", 0.087, 0.1306, 0.7999], ["O", 0.498, 0.5869, 0.8828], ["O", 0.8388, 0.7555, 0.6549], ["O", 0.7748, 0.0216, 0.9471], ["O", 0.5989, 0.1725, 0.9748], ["Ba", 0.8166, 0.0266, 0.439], ["Ba", 0.5336, 0.3943, 0.5966], ["Ba", 0.4073, 0.6028, 0.6684], ["O", 0.8669, 0.3747, 0.9737], ["La", 0.9783, 0.7388, 0.5405], ["O", 0.238, 0.8242, 0.4313], ["O", 0.4201, 0.3502, 0.9764], ["O", 0.4903, 0.4449, 0.4239], ["O", 0.1305, 0.6037, 0.3998], ["O", 0.0338, 0.5436, 0.9012], ["Ba", 0.5671, 0.4674, 0.7601], ["O", 0.7092, 0.5622, 0.9577], ["O", 0.6129, 0.6107, 0.6408], ["La", 0.8415, 0.4974, 0.9145], ["O", 0.6845, 0.5437, 0.8129], ["Ba", 0.2782, 0.7384, 0.9399], ["O", 0.0298, 0.6809, 0.8334], ["Ba", 0.6095, 0.1394, 0.6836], ["Ba", 0.2944, 0.253, 0.5083], ["O", 0.179, 0.8834, 0.6626], ["O", 0.8785, 0.3866, 0.8663], ["O", 0.0578, 0.7743, 0.9536]]}, "structure_after_r2scan": {"lattice_angstrom": [[11.782, 0.0, 0.0], [0.0, 11.782, 0.0], [0.0, 0.0, 38.943]], "sites_fractional": [["Ga", 0.9869, 0.9821, 0.3756], ["In", 0.2604, 0.2519, 0.3769], ["Ga", 0.0198, 0.5136, 0.3776], ["In", 0.2263, 0.7459, 0.3867], ["Ga", 0.5098, 0.0207, 0.3796], ["In", 0.7398, 0.2277, 0.3739], ["Ga", 0.4759, 0.4825, 0.3741], ["In", 0.767, 0.761, 0.3795], ["As", 0.1182, 0.3721, 0.3401], ["As", 0.3914, 0.1309, 0.3385], ["As", 0.1206, 0.8715, 0.3405], ["As", 0.38, 0.6376, 0.3449], ["As", 0.6155, 0.3755, 0.3399], ["As", 0.8881, 0.1213, 0.3375], ["As", 0.6091, 0.8699, 0.3441], ["As", 0.8906, 0.6269, 0.3404], ["Ga", 0.0005, 0.2489, 0.3016], ["In", 0.2511, 0.001, 0.303], ["Ga", 0.0021, 0.7507, 0.3023], ["In", 0.2535, 0.5045, 0.304], ["Ga", 0.5017, 0.254, 0.3006], ["In", 0.7438, 0.9938, 0.304], ["Ga", 0.5011, 0.7505, 0.3035], ["In", 0.7539, 0.5038, 0.303], ["As", 0.1151, 0.125, 0.2647], ["As", 0.385, 0.375, 0.2647], ["As", 0.1151, 0.625, 0.2647], ["As", 0.385, 0.875, 0.2647], ["As", 0.6151, 0.125, 0.2647], ["As", 0.885, 0.375, 0.2647], ["As", 0.6151, 0.625, 0.2647], ["As", 0.885, 0.875, 0.2647], ["Ga", 0.0, 0.0, 0.2269], ["In", 0.25, 0.25, 0.2269], ["Ga", 0.0, 0.5, 0.2269], ["In", 0.25, 0.75, 0.2269], ["Ga", 0.5, 0.0, 0.2269], ["In", 0.75, 0.25, 0.2269], ["Ga", 0.5, 0.5, 0.2269], ["In", 0.75, 0.75, 0.2269], ["As", 0.1151, 0.375, 0.1891], ["As", 0.385, 0.125, 0.1891], ["As", 0.1151, 0.875, 0.1891], ["As", 0.385, 0.625, 0.1891], ["As", 0.6151, 0.375, 0.1891], ["As", 0.885, 0.125, 0.1891], ["As", 0.6151, 0.875, 0.1891], ["As", 0.885, 0.625, 0.1891], ["Ga", 0.0, 0.25, 0.1513], ["In", 0.25, 0.0, 0.1513], ["Ga", 0.0, 0.75, 0.1513], ["In", 0.25, 0.5, 0.1513], ["Ga", 0.5, 0.25, 0.1513], ["In", 0.75, 0.0, 0.1513], ["Ga", 0.5, 0.75, 0.1513], ["In", 0.75, 0.5, 0.1513], ["As", 0.1151, 0.125, 0.1135], ["As", 0.385, 0.375, 0.1135], ["As", 0.1151, 0.625, 0.1135], ["As", 0.385, 0.875, 0.1135], ["As", 0.6151, 0.125, 0.1135], ["As", 0.885, 0.375, 0.1135], ["As", 0.6151, 0.625, 0.1135], ["As", 0.885, 0.875, 0.1135], ["Ga", 0.9975, 0.0037, 0.0763], ["In", 0.2453, 0.252, 0.0739], ["Ga", 0.007, 0.4968, 0.0735], ["In", 0.2464, 0.7506, 0.0768], ["Ga", 0.5005, 0.0001, 0.0755], ["In", 0.7496, 0.25, 0.0765], ["Ga", 0.5, 0.5019, 0.0774], ["In", 0.7542, 0.7474, 0.074], ["As", 0.1174, 0.3744, 0.0305], ["As", 0.3859, 0.1251, 0.0387], ["As", 0.1073, 0.8743, 0.0401], ["As", 0.3772, 0.6173, 0.0408], ["As", 0.6175, 0.3815, 0.0405], ["As", 0.8854, 0.13, 0.0374], ["As", 0.6146, 0.8744, 0.0367], ["As", 0.8977, 0.6249, 0.0357], ["Ga", 0.969, 0.2664, 0.995], ["In", 0.2538, 0.9844, 0.0049], ["Ga", 0.9952, 0.7655, 0.9969], ["In", 0.2952, 0.47, 0.9969], ["Ga", 0.5046, 0.2564, 0.0039], ["In", 0.7641, 0.9907, 0.001], ["Ga", 0.4712, 0.7582, 0.0049], ["In", 0.7656, 0.4869, 0.0027], ["La", 0.7497, 0.9557, 0.8863], ["O", 0.8907, 0.5668, 0.4984], ["O", 0.166, 0.3545, 0.5552], ["O", 0.8916, 0.878, 0.3954], ["Ba", 0.6582, 0.8933, 0.5171], ["O", 0.8867, 0.8666, 0.494], ["Ba", 0.4524, 0.8015, 0.7573], ["O", 0.5302, 0.3286, 0.7079], ["O", 0.3146, 0.3788, 0.6379], ["La", 0.2291, 0.0175, 0.4356], ["Ba", 0.2237, 0.2235, 0.6048], ["La", 0.3376, 0.9127, 0.6643], ["La", 0.1687, 0.5495, 0.7641], ["O", 0.7566, 0.6831, 0.4252], ["La", 0.458, 0.9057, 0.8545], ["O", 0.7311, 0.7204, 0.5689], ["O", 0.5535, 0.8904, 0.6359], ["O", 0.7866, 0.397, 0.7369], ["La", 0.5011, 0.7255, 0.5938], ["Ba", 0.2318, 0.5572, 0.5758], ["La", 0.31, 0.6448, 0.8414], ["O", 0.8096, 0.6802, 0.8939], ["O", 0.2273, 0.2394, 0.4274], ["O", 0.261, 0.7148, 0.7861], ["O", 0.2932, 0.8065, 0.8757], ["Ba", 0.8288, 0.5693, 0.768], ["La", 0.7476, 0.2167, 0.9396], ["O", 0.3227, 0.7089, 0.6179], ["Ba", 0.7814, 0.9021, 0.6065], ["O", 0.1502, 0.7284, 0.5373], ["Ba", 0.5445, 0.2251, 0.4439], ["O", 0.0232, 0.6933, 0.7494], ["Ba", 0.328, 0.2831, 0.6965], ["O", 0.8782, 0.8605, 0.9857], ["O", 0.6682, 0.8766, 0.8382], ["Ba", 0.6917, 0.3108, 0.8436], ["O", 0.414, 0.0203, 0.4156], ["O", 0.9624, 0.8871, 0.5742], ["O", 0.3092, 0.0172, 0.6116], ["O", 0.9933, 0.1916, 0.9544], ["O", 0.8931, 0.1589, 0.4807], ["Ba", 0.2646, 0.2214, 0.8176], ["La", 0.7324, 0.2046, 0.519], ["O", 0.7134, 0.4183, 0.5748], ["O", 0.6407, 0.0814, 0.4822], ["La", 0.5154, 0.4966, 0.9359], ["O", 0.2127, 0.0344, 0.4929], ["Ba", 0.3022, 0.8318, 0.5081], ["O", 0.6348, 0.1002, 0.3935], ["Ba", 0.9678, 0.1516, 0.8527], ["Ba", 0.7938, 0.2499, 0.6082], ["Ba", 0.6958, 0.7642, 0.9491], ["O", 0.4744, 0.7334, 0.8222], ["O", 0.1419, 0.2896, 0.8682], ["Ba", 0.9588, 0.7275, 0.4496], ["O", 0.4518, 0.0548, 0.82], ["O", 0.0935, 0.3514, 0.4821], ["La", 0.0548, 0.4549, 0.8437], ["O", 0.3818, 0.0728, 0.6948], ["Ba", 0.1484, 0.3523, 0.9278], ["O", 0.5636, 0.9151, 0.9073], ["O", 0.4254, 0.767, 0.6961], ["Ba", 0.6555, 0.0209, 0.7876], ["O", 0.7486, 0.1431, 0.8858], ["Ba", 0.0018, 0.7429, 0.6855], ["Ba", 0.9963, 0.0338, 0.5246], ["La", 0.6803, 0.4438, 0.6907], ["O", 0.979, 0.4415, 0.4166], ["O", 0.7996, 0.1676, 0.8047], ["Ba", 0.0892, 0.829, 0.7939], ["O", 0.4694, 0.8692, 0.5511], ["La", 0.6297, 0.7669, 0.6835], ["O", 0.6896, 0.0506, 0.5594], ["Ba", 0.6459, 0.5357, 0.5269], ["Ba", 0.9307, 0.2527, 0.7621], ["La", 0.7919, 0.5723, 0.6119], ["La", 0.6342, 0.6618, 0.8497], ["Ba", 0.4488, 0.0364, 0.946], ["O", 0.6211, 0.6072, 0.7256], ["O", 0.2464, 0.4716, 0.816], ["O", 0.595, 0.1795, 0.6259], ["O", 0.8106, 0.4182, 0.6483], ["La", 0.995, 0.2501, 0.4401], ["O", 0.2915, 0.5188, 0.9466], ["O", 0.6338, 0.9145, 0.7274], ["O", 0.6584, 0.3725, 0.9122], ["O", 0.3075, 0.4765, 0.7305], ["La", 0.0119, 0.9889, 0.9479], ["O", 0.6456, 0.3548, 0.4888], ["Ba", 0.2103, 0.4689, 0.4426], ["O", 0.7898, 0.2647, 0.422], ["O", 0.9673, 0.5602, 0.5769], ["La", 0.495, 0.0519, 0.5883], ["O", 0.2098, 0.0208, 0.9553], ["O", 0.3995, 0.2121, 0.5659], ["O", 0.4549, 0.5662, 0.561], ["O", 0.9087, 0.2358, 0.5521], ["O", 0.9593, 0.9335, 0.8942], ["O", 0.0452, 0.064, 0.4114], ["O", 0.5026, 0.6824, 0.9654], ["O", 0.0069, 0.4414, 0.786], ["La", 0.0096, 0.7271, 0.8926], ["La", 0.9872, 0.4039, 0.5343], ["Ba", 0.7728, 0.4756, 0.4444], ["O", 0.3793, 0.8713, 0.9874], ["Ba", 0.1646, 0.8594, 0.5979], ["O", 0.0891, 0.1393, 0.8003], ["O", 0.4939, 0.5903, 0.8862], ["O", 0.8105, 0.7394, 0.6539], ["O", 0.7747, 0.0174, 0.9485], ["O", 0.5911, 0.1709, 0.9749], ["Ba", 0.7942, 0.0173, 0.4415], ["Ba", 0.5028, 0.3764, 0.6004], ["Ba", 0.3772, 0.5758, 0.6706], ["O", 0.8624, 0.3658, 0.9758], ["La", 0.9422, 0.7197, 0.5404], ["O", 0.224, 0.8146, 0.4349], ["O", 0.4128, 0.3496, 0.9784], ["O", 0.4329, 0.4251, 0.4133], ["O", 0.1249, 0.6087, 0.3982], ["O", 0.0281, 0.5312, 0.9046], ["Ba", 0.5111, 0.4692, 0.7623], ["O", 0.7074, 0.5554, 0.9581], ["O", 0.5903, 0.5926, 0.6422], ["La", 0.8367, 0.4864, 0.9131], ["O", 0.6643, 0.5217, 0.8134], ["Ba", 0.2936, 0.7376, 0.938], ["O", 0.0788, 0.6693, 0.8413], ["Ba", 0.5831, 0.1024, 0.6874], ["Ba", 0.2774, 0.2442, 0.5124], ["O", 0.1436, 0.8671, 0.6636], ["O", 0.8807, 0.3751, 0.8662], ["O", 0.0674, 0.7702, 0.9551]]}, "definitions": "The barrier for holes is the channel's valence edge less the insulator's, and that for electrons is the insulator's conduction edge less the channel's. By our own rule, the glass's valence edge passes over one filled level for every 20 anions, which in oxides usually puts it 0.2 to 0.7 eV under the highest, and with nitrogen can put it further. Its conduction edge passes over up to as many empty levels that are spread over fewer than ten atoms.", "run_times": ["r²SCAN and HSE06 on the channel's crystal in our DFT code (8 atoms): 279 s on 16 vCPUs (AMD EPYC).", "melt, quench and vibrations of the glass with PET-MAD, 6 runs (88 atoms): 822 to 1,468 s each on 4 vCPUs (AMD EPYC, Intel Xeon).", "r²SCAN relaxation of the glass in our DFT code, 6 runs (88 atoms): 167 to 626 s each on 16 vCPUs (AMD EPYC, Intel Xeon).", "levels of the glass in our DFT code, once with HSE06 and twice with dielectric-dependent PBE0, 6 runs (88 atoms): 311 to 459 s each on 16 vCPUs (AMD EPYC, Intel Xeon).", "melt and quench of the insulator on the channel with PET-MAD, 10 runs (221 atoms): 669 to 2,112 s each on 16 vCPUs (AMD EPYC, Intel Xeon).", "r²SCAN relaxation of the stack in our DFT code, 10 runs (221 atoms): 348 to 689 s each on 16 vCPUs (AMD EPYC, Intel Xeon)."]}